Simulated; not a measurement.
{"formula": "C6H6S5", "space_group": "P2_1/c", "property": "spin–orbit splittings at the band edges", "method": {"name": "r²SCAN with spin–orbit coupling", "program": "dft", "known_error": "In our tests on 11 semiconductors with no atom heavier than tellurium, r²SCAN's split-off energies were typically 5% under the measured ones (in Carrier and Wei, arXiv:cond-mat/0403409), while its gaps are usually too narrow, and its spin splittings have had only one test against measurement (Sakano et al., arXiv:1205.3005)."}, "notes": ["The bands, and so the gap, were made self-consistent with spin–orbit coupling, with no atom moved.", "The crystal has an inversion, which with time reversal keeps every level twofold, so no band's spins are split.", "Coordinates of k are in the reciprocal axes of the conventional cell.", "The remaining notes are on the crystal's structure and ground state.", "In a crystal of molecules, the gap in r²SCAN+rVV10 was typically 35 to 45% narrower than by G₀W₀ in our tests."], "values": {"r²SCAN_gap_without_the_coupling_eV": 2.24, "r²SCAN_gap_with_the_coupling_eV": 2.23, "valence_top_at": "near k = (0.5, 0.42, 0)", "conduction_bottom_at": "zone-boundary point k = (0.5, 0, 0)", "valence_spin_splitting_meV": 0, "valence_spin_splitting_coefficient_α_eV_Å": 0, "conduction_spin_splitting_meV": 0, "conduction_spin_splitting_coefficient_α_eV_Å": 0}, "structure": {"cell": {"a": 4.553, "b": 10.782, "c": 17.921, "beta": 91.16}, "sites": [["C", "4e", 0.1354, 0.1999, 0.4802], ["C", "4e", 0.1355, 0.7161, 0.2472], ["C", "4e", 0.1601, 0.7128, 0.8964], ["C", "4e", 0.2195, 0.6789, 0.4327], ["C", "4e", 0.2301, 0.5102, 0.3162], ["C", "4e", 0.2755, 0.5883, 0.247], ["H", "4e", -0.0012, 0.5049, 0.3311], ["H", "4e", 0.0988, 0.2122, 0.2412], ["H", "4e", 0.159, 0.7586, 0.1922], ["H", "4e", 0.1769, 0.5378, 0.1996], ["H", "4e", 0.3076, 0.0847, 0.8073], ["H", "4e", 0.51, 0.5958, 0.2361], ["S", "4e", 0.0474, 0.6598, 0.5176], ["S", "4e", 0.0751, 0.1115, 0.559], ["S", "4e", 0.2982, 0.6688, 0.8102], ["S", "4e", 0.3437, 0.1547, 0.4107], ["S", "4e", 0.4373, 0.5587, 0.3995]], "relaxed_in": "r²SCAN+rVV10", "starting_structure": "a measured one from the Crystallography Open Database"}, "ground_state": {"method": "r²SCAN+rVV10", "program": "dft", "energy_above_hull_meV_per_atom": 173, "magnetic_order": "none"}, "notes_on_the_results": {"notes": ["Without the coupling, neither edge is a threefold level that lies clear of the other bands, so no split-off energy is given."]}, "run_times": {"this_property": ["r²SCAN single point, 2 runs (68 atoms): 17 s (12 k-points) and 27 s (48 k-points) on 16 vCPUs (Intel Xeon).", "r²SCAN single point with band energies, 3 runs (68 atoms, 12 k-points): from 14 s (bands at 8 k-points) to 17 s (bands at 29 k-points) on 16 vCPUs, summing to 46 s.", "r²SCAN+SOC single point with band energies (68 atoms, 12 k-points, with a search for the band edges over many further k-points): 46 s on 16 vCPUs (Intel Xeon).", "Together these used 36 vCPU-minutes."]}}